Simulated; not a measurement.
{"formula": "SrMoO3", "space_group": "Ibam", "property": "a calculation that gave no result", "of": {"calculation": "magnetocrystalline anisotropy", "settings": {"functional": "r2SCAN", "self-consistent": true}}, "method": {"name": "magnetocrystalline anisotropy, for the crystal as relaxed in r²SCAN+U (U = 2.7 eV on Mo)", "program": "dft"}, "notes": ["The remaining notes are on the crystal's structure and ground state.", "The gap in r²SCAN+U may be too narrow, but a U on Mo or W can also open a gap in a crystal that is really a metal.", "r²SCAN+U can choose the wrong magnetic order, or give one to a crystal that really has none.", "With a U, an order of the d orbitals can distort a crystal far more than it really does."], "structure": {"cell": {"a": 5.675, "b": 5.718, "c": 7.932}, "sites": [["Sr", "4a", 0, 0, 0.25], ["Mo", "4d", 0.5, 0, 0], ["O", "4b", 0.5, 0, 0.25], ["O", "8j", 0.2133, 0.2048, 0]], "relaxed_in": "r²SCAN+U (U = 2.7 eV on Mo)", "starting_structure": "a calculated one from the Materials Project"}, "ground_state": {"method": "r²SCAN+U", "program": "dft", "energy_above_hull_meV_per_atom": 0, "magnetic_order": "antiferromagnetic"}, "notes_on_the_results": {"notes": ["The anisotropy is not settled, since with spin–orbit coupling it is left with under 0.1 eV of gap. The finest k-mesh has 245 points, with a smearing of 0.1 eV.", "The remaining notes are on the crystal's structure and ground state.", "The crystal's structure is within 0.1 Å of space group I4/mcm.", "The crystal's relaxation began in space group I4/mcm with 10 atoms in the primitive cell, and didn't keep that symmetry."]}, "run_times": {"this_calculation": ["r²SCAN single point with force-theorem magnetic anisotropy, stopped by an error (20 atoms, 32 k-points, spin-polarised): 29 s on 16 vCPUs (AMD EPYC).", "r²SCAN single point (20 atoms, 32 k-points, spin-polarised): 44 s on 4 vCPUs (AMD EPYC).", "r²SCAN single point (20 atoms, 245 k-points, spin-polarised): 37 s on 16 vCPUs (AMD EPYC).", "pymatgen, Ewald sums of magnetic dipoles: 1 s on 4 vCPUs (AMD EPYC).", "r²SCAN+SOC single point (20 atoms, 245 k-points): 3.4 min on 16 vCPUs (AMD EPYC).", "Together these used 74 vCPU-minutes."]}}